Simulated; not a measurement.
{"formula": "SrYPd4In2", "space_group": "P-6m2", "property": "surface energy and work function", "of": {"face": "(0 0 0 1)", "terminations": ["Pd, with In at 0.62 Å beneath it as cut", "Sr, with Pd at 1.88 Å beneath it as cut"]}, "method": {"name": "r²SCAN on a slab", "program": "dft", "known_error": "In our r²SCAN tests, work functions were 0.2 eV too low on average and up to 0.7 (37 faces of 16 crystals), and five elements' mean surface energies within 21% of measurement; compounds' are untested."}, "notes": ["The surface stress is rough: in our test on one face of a metal, it went from 0.8 to 1.9 N/m with the mesh and the thickness.", "The cut breaks 21.8 Sr–Pd (3.26 Å) and 16.4 Sr–In (3.65 Å) bonds per nm², for the two new faces together.", "The slab's two sides differ, so its energy and stress are their means, and any pair of numbers is in the order of the terminations.", "The slab is bare and stoichiometric. A learned potential (PET-OMat) chose its cut and starting positions, from which r²SCAN relaxed it, with its middle held. A reconstruction may have been missed, and no other thickness was tried."], "values": {"mean_surface_energy_J_per_m2": 0.8, "work_function_eV": [4.25, 2.5], "mean_tensile_surface_stress_averaged_over_directions_N_per_m": 0.5, "outer_atoms_move_out_from_slab_middle_A": [{"Pd": -0.15}, {"Sr": -0.14}]}, "structure": {"cell": {"a": 4.601, "c": 9.477}, "sites": [["Sr", "1a", 0, 0, 0], ["Y", "1d", "1/3", "2/3", 0.5], ["Pd", "2g", 0, 0, 0.3442], ["Pd", "2h", "1/3", "2/3", 0.1986], ["In", "2i", "2/3", "1/3", 0.2643]], "relaxed_in": "r²SCAN", "starting_structure": "a calculated one from the Open Quantum Materials Database", "slab": {"atoms": 16, "thickness_A": 19.0, "surface_cell": {"a": 4.6, "b": 4.6, "gamma": 120.0}}}, "ground_state": {"method": "r²SCAN", "program": "dft", "energy_above_hull_meV_per_atom": 21, "magnetic_order": "none"}, "notes_on_the_results": {"notes": ["Another cut of this face gives 0.88 J/m²."]}, "run_times": {"this_property": ["The learned potential PET-OMat, first guess at the structure, which DFT may not use (8 atoms): 7 s on 4 vCPUs (AMD EPYC).", "The learned potential PET-OMat, screening and relaxations of candidate slabs, 3 runs (at most 112 atoms): from 60 s (1 face) to 5.2 min (12 faces) on 16 vCPUs, summing to 7.2 min.", "r²SCAN relaxation in a fixed cell, 6 runs (cell with vacuum): from 9 s (16 atoms, 64 k-points, 4 steps) to 5.0 min (48 atoms, 16 k-points, 5 steps) on 16 vCPUs, summing to 11 min.", "r²SCAN single point, 8 runs: from 20 s (16 atoms, 144 k-points, cell with vacuum) to 2.9 min (48 atoms, 36 k-points, cell with vacuum) on 16 vCPUs, summing to 13 min.", "r²SCAN single point, 3 runs (8 atoms): from 39 s (1,008 k-points) to 5.2 min (1,296 k-points) on 4 vCPUs (Intel Xeon), summing to 9.0 min.", "Together these used 8.9 vCPU-hours.", "These runs were for 6 cuts of its faces together."]}}